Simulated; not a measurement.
{"formula": "Lu2Ge2O7", "space_group": "P4_12_12", "property": "refractive index and optical absorption", "method": {"name": "r²SCAN by independent particles, moved to HSE06's gap, without excitons, local fields, phonons or spin–orbit coupling", "program": "dft", "known_error": "In our tests on 54 crystals with direct gaps over 1.2 eV, it missed the refractive index measured below the gap by 3% on average, while Abbe numbers were about a quarter too high, and absorption near the edge was often only half the measured."}, "notes": ["r²SCAN puts lutetium's filled 4f level too high, so it may form the valence top here or mix into it, where a real crystal's doesn't.", "The remaining notes are on the crystal's structure and ground state.", "A real form can lie above another if it is made at high pressure or temperature. DFT can also misrank two forms, as r²SCAN puts rutile above anatase, and hcp Co above bcc.", "The gap in r²SCAN is typically 20 to 30% too narrow, by our tests."], "values": {"refractive_index_at_long_wavelengths": 1.84, "electronic_permittivity": 3.39, "refractive_index_at_589_nm": 1.86, "refractive_index_at_589_nm_by_polarisation": {"across c": 1.87, "along c": 1.85}, "birefringence_at_long_wavelengths": 0.017, "birefringence_at_589_nm": 0.018, "abbe_number": 54, "onset_of_direct_absorption_at_1_per_μm_eV": 5.7, "onset_above_band_gap_eV": 0.05, "onset_of_direct_absorption_at_10_per_μm_eV": 6.63, "direct_absorption_at_589_nm_per_μm": 0, "efficiency_of_an_ideal_solar_cell_0.5_μm_thick_by_direct_absorption_percent": 0.0}, "structure": {"cell": {"a": 6.725, "c": 12.236}, "sites": [["Lu", "8b", 0.1271, 0.3559, 0.1143], ["Ge", "8b", 0.101, 0.1497, 0.6322], ["O", "4a", 0.8045, 0.8045, 0], ["O", "8b", 0.0362, 0.0783, 0.8709], ["O", "8b", 0.0646, 0.6623, 0.1793], ["O", "8b", 0.1429, 0.3217, 0.2938]], "relaxed_in": "r²SCAN", "starting_structure": "a calculated one from the Materials Project"}, "ground_state": {"method": "r²SCAN", "program": "dft", "energy_above_hull_meV_per_atom": 18, "magnetic_order": "none"}, "notes_on_the_results": {"notes": ["Every transition is moved up by 1.23 eV, which makes the least direct gap 5.65 eV, as in HSE06. That is also its band gap.", "The transition across r²SCAN's least direct gap, at Γ, is allowed: its Kane energy 2|p|²/m is 1.80 eV, as a mean over polarisations (0.00 across c and 5.4 along c). Another strong transition lies only 0.07 eV higher, and isn't counted.", "Some polarisation reaches 1 per μm at 5.65 eV, and at 5.75 eV all of them do, a spread of 0.10 eV. By axis, it is first reached at 5.75 eV across c and 5.65 eV along c.", "Up to 13 eV, the mean ε₂, smoothed, has peaks of 4.5 at 10.1 eV and 4.3 at 11.9 eV.", "The onsets share the error of HSE06's gap. In our tests on crystals other than halides to which it gave 4 to 6 eV, HSE06 missed 14 measured band gaps by 0.4 eV on average, nearly always too narrow, and 28 edges of absorption by as much, either way.", "The remaining notes are on the crystal's structure and ground state.", "The crystal lies 18 meV per atom above another structure of this formula, one built by analogy with a form of Ho₂Ge₂O₇, in space group Fd-3m."]}, "run_times": {"this_property": ["HSE06 single point (44 atoms, 8 k-points): 1.7 min on 16 vCPUs (AMD EPYC).", "r²SCAN single point with independent-particle optics (44 atoms, 36 k-points, 163 empty bands): 10 min on 16 vCPUs (AMD EPYC).", "r²SCAN single point with independent-particle optics (44 atoms, 36 k-points, 1 k-point for the optics, 113 empty bands): 77 s on 4 vCPUs (AMD EPYC).", "Together these used 3.3 vCPU-hours."]}}